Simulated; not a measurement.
{"formula": "Bi2MnTe4", "space_group": "R-3m", "property": "effective masses", "method": {"name": "HSE06 without spin–orbit coupling or phonons, as the bare bands' conductivity masses, averaged over each edge's carriers at 300 K", "program": "dft", "known_error": "We have no test on magnets, and in our tests on 15 crystals without moments and with gaps over 1 eV, HSE06's electron masses were typically 10% from the measured ones, while holes' are less sure."}, "notes": ["The masses are averaged over any magnetic domains, with the moments held in their order, which a real crystal may have lost at 300 K.", "Holes at 300 K, from the DFT code's levels in HSE06, without spin–orbit coupling, which isn't set up here for magnets. The sums are on a k-mesh of 9,408 points, which is filled where there are carriers. HSE06's levels were found at 126 distinct points, and give a gap of 1.14 eV.", "The remaining notes are on the crystal's structure and ground state.", "Without spin–orbit coupling, the gap in r²SCAN+rVV10 of a compound of Pb, Bi or Po can be far wider than the real one, as it is in PbTe and Bi₂Te₃.", "With spin–orbit coupling a gap in r²SCAN+rVV10 is usually too narrow, so it needn't be nearer the real one than the gap without.", "r²SCAN+rVV10 can choose the wrong magnetic order, or give one to a crystal that really has none."], "caution": "Some of these results are doubtful; see the notes after them.", "structure": {"cell": {"a": 4.311, "c": 41.716}, "sites": [["Bi", "6c", 0, 0, 0.4217], ["Mn", "3a", 0, 0, 0], ["Te", "6c", 0, 0, 0.1299], ["Te", "6c", 0, 0, 0.2963]], "relaxed_in": "r²SCAN+rVV10", "starting_structure": "a measured one from the Crystallography Open Database"}, "values": {"electron_mass_mₑ": 0.34, "electron_mass_in_the_lightest_direction_mₑ": 0.28, "electron_mass_in_the_heaviest_direction_mₑ": 0.63, "electron_density_of_states_mass_mₑ": 0.92, "effective_density_of_conduction_states_at_300_K_per_cm3": 2.2e+19, "hole_mass_mₑ": 0.5, "hole_mass_in_the_lightest_direction_mₑ": 0.46, "hole_mass_in_the_heaviest_direction_mₑ": 0.52, "hole_density_of_states_mass_mₑ": 0.49, "effective_density_of_valence_states_at_300_K_per_cm3": 8.6e+18}, "ground_state": {"method": "r²SCAN+rVV10", "program": "dft", "energy_above_hull_meV_per_atom": 14, "magnetic_order": "antiferromagnetic"}, "notes_on_the_results": {"notes": ["Electrons at 300 K, from the DFT code's levels in HSE06, without spin–orbit coupling, which isn't set up here for magnets. The sums are on a k-mesh of 27,648 points, which is filled where there are carriers. HSE06's levels were found at 1,140 distinct points, and give a gap of 1.14 eV.", "Over all their valleys, the conductivity mass is 0.28 mₑ in the ab plane and 0.63 along c, with a harmonic mean of 0.34. The density-of-states mass is 0.92 mₑ, and so the complexity factor is 4.5, which is that mass over the conductivity mass's harmonic mean in all three directions, both unrounded, to the power 3/2. Among the calculated states within 0.1 eV of the edge and the valleys within 0.2 eV, the next band of its spin lies at least 0.13 eV higher at the same wavevector.", "HSE06 can misplace one valley against another by 0.1 eV. The assured values, the least that are left with any one moved that far, though none beyond 0.2 eV is moved towards the edge, are 0.50 mₑ for the density-of-states mass and 2.3 for the complexity factor. With such a move either way, of the farther valleys too, or with none, the conductivity mass is estimated at 0.22 to 0.31 mₑ in whichever direction is then lightest, and 0.31 to 0.83 in the heaviest.", "The magnetic cell is twice as large as the crystal's primitive cell. That folds the bands, so the next band can be the same one, brought from another wavevector.", "Over all their valleys, the conductivity mass is 0.52 mₑ in the ab plane and 0.46 along c, with a harmonic mean of 0.50. The density-of-states mass is 0.49 mₑ, and so the complexity factor is 1.0, which is that mass over the conductivity mass's harmonic mean in all three directions, both unrounded, to the power 3/2. Among the calculated states within 0.1 eV of the edge, the next band of its spin lies at least 0.07 eV lower at the same wavevector.", "Spin–orbit coupling, which is left out, takes much of r²SCAN+rVV10's gap, so the real masses may be far from these, and even several times lighter."]}, "run_times": {"this_property": ["HSE06 single point with band energies, 152 runs (14 atoms, 25 k-points, spin-polarised): from 3.5 min (bands at 1 k-point) to 15 min (bands at 9 k-points) on 16 vCPUs, summing to 22 h.", "PBEsol+U single point (14 atoms, 16 k-points, spin-polarised): 15 s on 4 vCPUs (Intel Xeon).", "HSE06 single point (14 atoms, 25 k-points, spin-polarised): 89 s on 16 vCPUs (AMD EPYC).", "Together these used 353 vCPU-hours."]}}